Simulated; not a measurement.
{"formula": "Mg2CrH6", "space_group": "Fm-3m", "property": "plasma frequency and Fermi velocity", "method": {"name": "r²SCAN", "program": "The DFT code and BoltzTraP2 26.3.1", "known_error": "In our tests on 28 metals, its plasma frequencies missed the measured ones by 13% in the median and were mostly too high, most of all in the magnets Fe and FeSn, at 1.7 and 2.6 times the measured."}, "notes": ["BoltzTraP2 interpolated the bands from 624 irreducible k-points. The sums over the Fermi surface are at 300 K, without spin–orbit coupling. The plasma frequency is Drude's, unscreened. All electrons are taken to have one mean free path λ, which isn't calculated. Correlations that make electrons heavier are left out.", "These are the figures of the magnetic order that is given, and can change much with that order.", "The remaining notes are on the crystal's structure and ground state.", "r²SCAN can give a metal moments that are too large, or that the real one lacks, and can choose the wrong order."], "structure": {"cell": {"a": 6.611}, "sites": [["Mg", "8c", 0.25, 0.25, 0.25], ["Cr", "4a", 0, 0, 0], ["H", "24e", 0.2512, 0, 0]], "relaxed_in": "r²SCAN", "starting_structure": "a calculated one from the Alexandria database"}, "values": {"plasma_frequency_eV": 3.3, "rms_fermi_velocity_1e5_m_per_s": 4.28, "resistivity_times_mean_free_path_1e-16_ohm_m2": 21.1, "spin_polarisation_of_current_percent": -100}, "ground_state": {"method": "r²SCAN", "program": "dft", "energy_above_hull_meV_per_atom": 55, "magnetic_order": "ferromagnetic"}, "notes_on_the_results": {"notes": ["The mean plasma frequency is 0.00 eV for the majority spin and 3.30 eV for the minority spin, which add in squares. In these sums the two spins have 0.00 and 0.18 states per eV and atom. With one relaxation time, the current's spin polarisation is 100%, in favour of the minority spin."]}, "run_times": {"this_property": ["r²SCAN single point with band energies (9 atoms, 11×11×11 k-mesh, bands at 45 k-points, spin-polarised): 4 s on 4 vCPUs (AMD EPYC).", "r²SCAN single point with band energies, 6 runs (9 atoms, 11×11×11 k-mesh, spin-polarised): from 4 s (bands at 320 k-points) to 11 s (bands at 624 k-points) on 16 vCPUs, summing to 35 s.", "BoltzTraP2, band interpolation and Boltzmann transport, 4 runs (9 atoms, 3 bands): from 4 s (104 irreducible k-points) to 8 s (624 irreducible k-points) on 4 vCPUs (AMD EPYC), summing to 23 s.", "Together these used 11 vCPU-minutes."]}}